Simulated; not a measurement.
{"material": "amorphous SiO₂/largely crystalline HfO₂ with an oxide layer of 75% Li and 25% Al", "family": "dipole layers between amorphous silica and largely crystalline hafnia", "design": {"dopant": "Al", "codopant": "Li", "share": 75}, "added_cations_1e14_per_cm2": {"Al": 1.81, "Li": 5.44}, "method": "Learned potentials made this structure. NEP89 quenched the two films, and PET-MAD relaxed them, and then, with every mass set to 25 u, melted the middle of the stack at 5000 K, held it at 3200 K for 4.5 ps, cooled it to 1400 K in 9 ps and then to 100 K, and relaxed it. r²SCAN at 500 eV (PAW, Γ point, dipole correction) then relaxed it for up to 12 steps, towards 0.12 eV/Å. Atoms tagged 0 stayed where the potentials put them, and those tagged 2 moved as one body. The undoped stacks' and crystalline oxides' values were calculated beforehand in the DFT code, with the same PAW files. A threshold shift is the vacuum step of a blank, which is the same stack with a layer of HfO₂, less this stack's.", "check_against_measurements": "This method missed its check: for six elements, differences between mean shifts were 0.32 V off, where 0.25 was allowed and predicting no change gives 0.44. That supports a large change's direction, and not its size. The other quantities are unchecked. Measured with Al alone, in other stacks: +40 mV for each 10¹⁴/cm² (Suarez-Segovia et al., IEEE Electron Device Letters), and +0.12 V for 0.56 nm of its oxide (Zheng et al., IEEE Transactions on Electron Devices, 2022). No measured shift was compared for Li.", "limits": "There is no silicon channel, gate metal or fixed charge, and the layer was put at the interface by hand. The potentials have no explicit long-range electrostatics. PET-MAD's energies favour large dipoles more than r²SCAN's do, so it probably exaggerates differences between layers. The slab's free faces can set its gap. The melt's height is fixed by an assumed volume for each oxide, which the added thickness mostly repeats.", "note": "This is one small glass. Its step scatters from glass to glass by 0.6 to 1.2 V, depending on the layer, so only the mean of many is a prediction. A state's shares are as the DFT code divides it among the atoms, and another division would give other shares.", "zero_of_the_shifts": "The blank only adds HfO₂ to HfO₂, which should shift nothing, yet its vacuum step lies 0.26 ± 0.05 V from that of the stack with no layer, for an unknown cause. So the zero of these shifts is unsure by about that much, and those from the blank were mostly more negative than the measured ones.", "threshold_shift_of_all_cells_V": {"mean": -0.633, "standard_error": 0.081, "cells": 126, "mean_from_the_stack_with_no_layer": -0.372}, "r2SCAN": {"vacuum_step_hafnia_less_silica_eV": 0.663, "slab_gap_eV": 3.371, "highest_filled_state_shares": {"O": 0.95, "Si": 0.0, "Hf": 0.04, "Li": 0.0, "Al": 0.0}, "lowest_empty_state_shares": {"O": 0.67, "Si": 0.26, "Hf": 0.01, "Li": 0.05, "Al": 0.01}, "threshold_shift_V": -1.67, "largest_force_left_eV_per_angstrom": 0.098, "dopants": {"Al": {"effective_coordination_number": 3.78, "oxygen_bond_angstrom": 1.749, "share_of_its_oxygens_on_Si": 0.86, "share_of_its_oxygens_on_Hf": 0.14}, "Li": {"effective_coordination_number": 3.5, "oxygen_bond_angstrom": 2.042, "share_of_its_oxygens_on_Si": 0.48, "share_of_its_oxygens_on_Hf": 0.57}}, "Si_O_Si_bridges": 41, "oxygens_on_one_Si": 14, "O_O_bonds": 0}, "structure_from_the_learned_potentials": {"cell_angstrom": [10.5, 10.5, 28.0], "elements": "O Si O Si O O O O O O Si O Si O O O O Si O Si O O O Si O O Si O O O O Si Si Si O O Si O Si O O O O O O O Si Si Si O Si O Si Si O Si O O O O Si O Si Si O O O O O O Si O O Hf O O Hf Hf Hf Hf O Hf O O Hf O Hf Hf Hf Hf O Hf O O O Hf O O Hf Hf O O O O O O O O O O O Hf Hf O O O O O Hf O Hf Hf O Hf Hf O O O Hf O O O O O O O Hf O O O O O O O Li O O O Li O Al Li O Al Li O Li Li", "tags": "01110011101001001010010001100110000011100011000111010000011110111111101121121222211212222111122112211222212212121121222121121112222112111112121111111111111111", "positions_angstrom": [[3.092, 1.121, 7.819], [10.423, 10.149, 10.214], [4.788, 5.939, 10.464], [6.928, 8.914, 11.434], [2.183, 6.984, 6.028], [3.866, 6.94, 8.069], [1.943, 2.346, 9.638], [9.854, 8.793, 9.46], [1.718, 1.647, 13.527], [9.058, 6.115, 8.737], [4.896, 0.71, 12.533], [5.565, 9.463, 7.661], [1.804, 0.98, 8.785], [0.172, 6.929, 10.866], [3.583, 2.873, 6.005], [0.832, 9.074, 6.667], [10.301, 3.649, 9.886], [8.568, 6.41, 7.227], [1.54, 10.22, 9.76], [7.041, 9.083, 8.222], [3.903, 4.361, 8.302], [6.453, 7.462, 12.101], [1.005, 6.893, 8.34], [4.42, 4.039, 6.788], [9.868, 6.897, 6.338], [3.975, 7.98, 12.617], [7.215, 2.531, 12.376], [9.535, 0.22, 5.658], [8.294, 2.97, 8.288], [1.61, 3.709, 11.836], [5.768, 9.996, 11.786], [8.001, 0.454, 6.191], [0.483, 0.132, 6.393], [3.167, 1.306, 6.214], [6.786, 10.088, 5.453], [8.024, 4.979, 6.604], [2.638, 7.883, 13.579], [9.179, 4.998, 15.087], [9.083, 4.362, 13.598], [7.524, 7.674, 7.469], [7.779, 2.079, 6.013], [0.487, 0.898, 7.84], [6.92, 8.808, 9.806], [9.751, 5.39, 12.553], [7.997, 10.326, 7.72], [5.934, 3.531, 6.995], [3.774, 6.914, 6.424], [9.048, 2.584, 9.714], [1.222, 3.144, 13.327], [4.702, 0.477, 14.097], [7.532, 3.424, 6.936], [1.767, 6.667, 12.846], [3.947, 5.738, 9.175], [5.308, 9.598, 6.064], [4.627, 8.132, 5.713], [0.841, 7.464, 6.816], [4.285, 0.281, 5.646], [7.933, 2.676, 10.904], [7.724, 1.5, 13.48], [9.592, 1.02, 9.925], [1.43, 3.767, 10.228], [4.343, 5.45, 5.96], [10.234, 7.16, 9.354], [5.326, 7.291, 13.324], [5.639, 2.134, 12.115], [3.131, 7.481, 15.045], [1.983, 4.212, 14.261], [2.336, 5.125, 9.926], [10.005, 2.195, 15.991], [1.712, 0.873, 5.582], [0.175, 6.676, 12.445], [7.569, 4.034, 13.023], [3.761, 3.046, 20.54], [8.538, 10.134, 18.436], [2.635, 2.644, 16.525], [8.961, 8.292, 22.494], [0.972, 1.48, 17.279], [10.258, 3.041, 22.123], [2.347, 8.294, 21.022], [5.01, 3.042, 22.124], [6.482, 10.042, 20.732], [9.345, 3.98, 17.163], [2.26, 0.16, 16.229], [9.01, 6.54, 20.537], [2.595, 8.709, 16.607], [8.961, 1.294, 22.494], [10.258, 6.541, 22.122], [10.259, 10.04, 22.123], [7.595, 1.291, 21.019], [3.333, 3.225, 18.34], [4.589, 9.786, 16.752], [6.585, 2.996, 18.262], [4.89, 5.733, 13.523], [9.01, 10.04, 20.537], [3.712, 8.294, 22.498], [4.149, 6.227, 18.443], [5.876, 8.076, 14.584], [3.712, 4.798, 22.499], [2.346, 4.794, 21.023], [6.318, 8.62, 16.437], [10.343, 10.458, 17.865], [0.902, 4.792, 22.545], [3.712, 1.295, 22.497], [8.962, 4.793, 22.495], [1.233, 6.543, 20.734], [0.314, 3.195, 18.132], [9.012, 3.042, 20.536], [6.155, 8.291, 22.543], [2.422, 1.439, 18.876], [6.483, 3.041, 20.734], [10.003, 7.717, 13.494], [5.009, 10.041, 22.124], [4.066, 1.216, 15.898], [7.747, 8.401, 18.859], [6.154, 1.291, 22.545], [9.509, 10.23, 14.581], [1.232, 3.042, 20.735], [1.233, 10.044, 20.734], [7.596, 4.791, 21.019], [7.557, 1.327, 18.945], [2.345, 1.293, 21.023], [3.804, 4.59, 14.96], [2.736, 7.836, 18.408], [7.595, 8.292, 21.02], [8.44, 1.172, 15.32], [2.442, 4.931, 18.967], [4.794, 2.974, 15.076], [3.761, 10.043, 20.539], [5.009, 6.541, 22.123], [6.482, 6.541, 20.732], [3.761, 6.544, 20.539], [4.904, 1.868, 17.726], [3.604, 5.275, 16.741], [0.904, 8.292, 22.547], [0.76, 8.129, 16.257], [7.483, 10.401, 16.622], [9.78, 7.008, 15.746], [7.914, 4.517, 18.626], [8.143, 7.778, 16.2], [0.904, 1.291, 22.547], [5.102, 4.368, 18.653], [6.154, 4.79, 22.545], [5.533, 7.253, 17.564], [1.895, 9.274, 13.562], [4.067, 9.218, 11.07], [9.986, 5.91, 17.403], [3.458, 0.41, 11.775], [8.354, 9.324, 11.945], [4.263, 0.144, 18.737], [0.274, 10.148, 11.846], [9.634, 9.434, 13.106], [1.013, 6.202, 18.582], [7.601, 2.863, 16.556], [1.911, 0.22, 12.618], [6.226, 5.555, 11.551], [10.083, 3.095, 13.454], [3.163, 5.529, 11.72], [8.415, 6.559, 18.604]]}, "structure_after_r2SCAN": {"cell_angstrom": [10.5, 10.5, 28.0], "elements": "O Si O Si O O O O O O Si O Si O O O O Si O Si O O O Si O O Si O O O O Si Si Si O O Si O Si O O O O O O O Si Si Si O Si O Si Si O Si O O O O Si O Si Si O O O O O O Si O O Hf O O Hf Hf Hf Hf O Hf O O Hf O Hf Hf Hf Hf O Hf O O O Hf O O Hf Hf O O O O O O O O O O O Hf Hf O O O O O Hf O Hf Hf O Hf Hf O O O Hf O O O O O O O Hf O O O O O O O Li O O O Li O Al Li O Al Li O Li Li", "tags": "01110011101001001010010001100110000011100011000111010000011110111111101121121222211212222111122112211222212212121121222121121112222112111112121111111111111111", "positions_angstrom": [[3.092, 1.121, 7.819], [10.42, 10.139, 10.203], [4.794, 5.902, 10.463], [6.921, 8.89, 11.426], [2.183, 6.984, 6.028], [3.866, 6.94, 8.069], [1.941, 2.348, 9.628], [9.847, 8.798, 9.422], [1.705, 1.646, 13.469], [9.058, 6.115, 8.737], [4.888, 0.692, 12.495], [5.565, 9.463, 7.661], [1.804, 0.98, 8.785], [0.195, 6.957, 10.844], [3.583, 2.873, 6.005], [0.832, 9.074, 6.667], [10.301, 3.643, 9.871], [8.568, 6.41, 7.227], [1.536, 10.211, 9.738], [7.041, 9.083, 8.222], [3.903, 4.361, 8.302], [6.443, 7.444, 12.078], [1.005, 6.893, 8.34], [4.42, 4.039, 6.788], [9.868, 6.897, 6.338], [3.964, 7.952, 12.578], [7.2, 2.505, 12.358], [9.535, 0.22, 5.658], [8.294, 2.97, 8.288], [1.631, 3.73, 11.817], [5.76, 9.975, 11.754], [8.001, 0.454, 6.191], [0.483, 0.132, 6.393], [3.167, 1.306, 6.214], [6.786, 10.088, 5.453], [8.024, 4.979, 6.604], [2.631, 7.847, 13.546], [9.183, 4.989, 15.005], [9.065, 4.358, 13.524], [7.524, 7.674, 7.469], [7.779, 2.079, 6.013], [0.487, 0.898, 7.84], [6.928, 8.795, 9.793], [9.711, 5.388, 12.46], [7.997, 10.326, 7.72], [5.934, 3.531, 6.995], [3.774, 6.914, 6.424], [9.049, 2.575, 9.714], [1.198, 3.14, 13.295], [4.697, 0.452, 14.052], [7.532, 3.424, 6.936], [1.756, 6.634, 12.816], [3.947, 5.738, 9.175], [5.308, 9.598, 6.064], [4.627, 8.132, 5.713], [0.841, 7.464, 6.816], [4.285, 0.281, 5.646], [7.93, 2.645, 10.889], [7.7, 1.483, 13.468], [9.602, 1.016, 9.912], [1.428, 3.773, 10.215], [4.343, 5.45, 5.96], [10.227, 7.169, 9.346], [5.314, 7.279, 13.304], [5.63, 2.111, 12.06], [3.139, 7.421, 14.997], [1.91, 4.211, 14.258], [2.328, 5.133, 9.893], [10.041, 2.201, 15.9], [1.712, 0.873, 5.582], [0.165, 6.658, 12.414], [7.541, 4.022, 12.976], [3.769, 3.021, 20.485], [8.551, 10.116, 18.396], [2.653, 2.642, 16.479], [8.97, 8.268, 22.44], [0.982, 1.476, 17.213], [10.266, 3.016, 22.068], [2.355, 8.269, 20.967], [5.018, 3.017, 22.069], [6.49, 10.017, 20.677], [9.364, 3.965, 17.114], [2.267, 0.147, 16.159], [9.019, 6.516, 20.482], [2.608, 8.692, 16.543], [8.969, 1.27, 22.439], [10.266, 6.516, 22.067], [10.268, 10.016, 22.068], [7.603, 1.267, 20.964], [3.358, 3.201, 18.31], [4.591, 9.762, 16.691], [6.608, 2.976, 18.226], [4.891, 5.708, 13.463], [9.018, 10.016, 20.482], [3.72, 8.27, 22.443], [4.175, 6.204, 18.412], [5.861, 8.062, 14.559], [3.72, 4.774, 22.444], [2.354, 4.77, 20.968], [6.341, 8.604, 16.42], [10.344, 10.465, 17.795], [0.91, 4.767, 22.49], [3.72, 1.27, 22.442], [8.97, 4.768, 22.44], [1.241, 6.519, 20.679], [0.31, 3.171, 18.083], [9.02, 3.017, 20.481], [6.163, 8.266, 22.488], [2.429, 1.41, 18.809], [6.492, 3.016, 20.679], [9.999, 7.698, 13.458], [5.018, 10.016, 22.069], [4.066, 1.205, 15.86], [7.755, 8.379, 18.77], [6.162, 1.267, 22.49], [9.533, 10.231, 14.541], [1.241, 3.017, 20.68], [1.241, 10.019, 20.68], [7.604, 4.767, 20.964], [7.554, 1.296, 18.892], [2.353, 1.268, 20.968], [3.768, 4.577, 14.919], [2.743, 7.804, 18.325], [7.603, 8.268, 20.965], [8.461, 1.159, 15.302], [2.46, 4.906, 18.902], [4.76, 2.968, 14.977], [3.769, 10.018, 20.484], [5.017, 6.516, 22.068], [6.49, 6.516, 20.677], [3.77, 6.52, 20.484], [4.928, 1.857, 17.654], [3.661, 5.265, 16.688], [0.912, 8.267, 22.492], [0.784, 8.104, 16.161], [7.498, 10.383, 16.577], [9.794, 6.982, 15.691], [7.931, 4.499, 18.564], [8.152, 7.759, 16.095], [0.912, 1.266, 22.492], [5.124, 4.35, 18.615], [6.162, 4.766, 22.49], [5.548, 7.244, 17.534], [1.904, 9.246, 13.531], [4.051, 9.199, 11.073], [10.009, 5.89, 17.34], [3.45, 0.395, 11.74], [8.353, 9.304, 11.922], [4.242, 0.112, 18.685], [0.276, 10.122, 11.822], [9.634, 9.413, 13.084], [1.035, 6.181, 18.539], [7.626, 2.831, 16.514], [1.914, 0.198, 12.607], [6.128, 5.449, 11.701], [10.056, 3.088, 13.348], [3.137, 5.491, 11.714], [8.448, 6.533, 18.563]]}, "run_times": ["melt and quench of 2 cells with the learned potential PET-MAD, 64 runs (158 atoms): 1,994 to 8,509 s each on 4 vCPUs (AMD EPYC, Intel Xeon).", "r²SCAN relaxation, 126 runs (158 atoms): 89 to 1,089 s each on 16 vCPUs (AMD EPYC, Intel Xeon).", "HSE06 single point, 4 runs (158 atoms): 384 to 628 s each on 16 vCPUs (AMD EPYC, Intel Xeon)."]}